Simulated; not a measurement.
{"material": "amorphous Ca₅₀Si₅₀ oxynitride with 48% N", "family": "silicate glasses and oxynitrides", "design": {"base": "Si", "second": "Ca", "second_percent": 50, "third": null, "third_percent": 0, "fourth": null, "fourth_percent": 0, "nitrogen": 48}, "nominal_atomic_percent": {"Ca": 22.63, "N": 26.28, "O": 28.47, "Si": 22.63}, "method": "One cell of this glass, which learned potentials quenched from the melt and DFT then relaxed. One cell's values scatter about the glass's. Springs kept the hot anions from pairing. So fast a quench leaves more disorder than a real glass has, and the composition may really crystallise or unmix. VASP then calculated the cells in r²SCAN+rVV10 at one k-point, without spin. A cell counts as relaxed if no force is over 0.15 eV/Å. A learned potential proposes how the ions follow a strain or a field, and directions in which it slides are pinned. That can leave one cell's modulus a fifth too high. The moduli are Voigt's averages, an upper bound. Neighbours are counted within 1.32 times the cation's usual distance to its three nearest anions, and their means are over the cations. The mean bond length averages each kind of bond's median. The formation energy is from the elements' crystals and molecules, whose runs had their own cutoff and k-meshes, with no correction. The electrons' responses are plain r²SCAN's. The spectrum is of independent electrons on a finer mesh, with the empty bands raised by HSE06's shift. Tauc's line is fitted where α is 30,000 to 200,000 per cm, and no gap is given where it ends well below the cells' lowest transitions. The index is at 633 nm, from ε∞ in a finite field, with that spectrum's dispersion.", "check_against_measurements": {"summary": "Against measurements on dense films and bulk glasses of oxides and oxynitrides, this method's mean error, and its root-mean-square error in a change, were: density 1% low and 5% (45 cases); Young's modulus 18% low and 21% (29 cases); index 1% high and 3% (34 cases); dielectric constant κ 3% low and 37% (76 cases); Tauc gap 13% low and 23% (31 cases, and 1 with no value). Over amorphous materials of all sorts, they were 1% high and 2% for 50 bond lengths, and 1% high and 13% for 53 coordination numbers. No formation energy or thermal conductivity was compared.", "properties": {"density": {"bar": "met", "least_change_taken_as_resolved": "12%"}, "Young's modulus": {"bar": "missed, with an error in a change of 21% (23% among films), against a bar of 11% and 64% for predicting no change", "least_change_taken_as_resolved": "26%"}, "refractive index": {"bar": "missed, with an error in a change of 4.1% among films, against a bar of 3.5% and 19% for predicting no change", "least_change_taken_as_resolved": "7%"}, "dielectric constant κ": {"bar": "missed, with an error in a change of 37% (45% among films), against a bar of 15% and 90% for predicting no change", "least_change_taken_as_resolved": "45%"}, "Tauc gap": {"bar": "missed, with an error in a change of 23%, against a bar of 9% and 39% for predicting no change", "least_change_taken_as_resolved": "26%"}, "mean bond length": {"bar": "missed, with an error in a change of 2.7% among films, against a bar of 2% and 22% for predicting no change", "least_change_taken_as_resolved": "4%"}, "mean coordination number": {"bar": "missed, with an error in a change of 13% (15% among films), against a bar of 10% and 69% for predicting no change", "least_change_taken_as_resolved": "17%"}}}, "atoms_in_the_cell": {"Ca": 23, "N": 26, "O": 28, "Si": 22}, "density_g_per_cm3": 2.888, "youngs_modulus_gpa": 102.877, "mean_coordination": 4.889, "mean_bond_length_angstrom": 2.141, "formation_energy_ev_per_atom": -2.278, "static_dielectric_constant": 10.697, "refractive_index": 1.868, "tauc_gap_ev": 4.239, "bulk_modulus_gpa": 84.843, "shear_modulus_gpa": 39.632, "electronic_dielectric_constant": 3.382, "hse06_gap_between_levels_at_gamma_ev": 3.612, "failures": [], "structure_from_the_learned_potential": {"cubic_cell_side_angstrom": 11.099, "positions_angstrom": {"Ca": [[5.348, 2.714, 9.784], [5.101, 7.007, 5.329], [8.365, 7.081, 1.576], [0.171, 2.25, 9.318], [4.15, 0.446, 3.863], [4.304, 4.183, 3.395], [1.947, 8.328, 9.323], [5.201, 9.61, 7.548], [10.82, 8.363, 6.7], [1.119, 0.086, 5.651], [2.642, 5.488, 7.422], [10.394, 9.158, 3.644], [4.027, 7.65, 1.872], [7.688, 10.914, 5.112], [7.721, 10.996, 9.606], [8.216, 4.192, 9.734], [10.687, 10.67, 0.025], [1.045, 6.132, 3.439], [7.62, 6.681, 7.15], [6.934, 10.054, 1.599], [2.938, 5.261, 11.069], [10.282, 3.375, 6.33], [0.737, 2.385, 1.976]], "N": [[10.974, 8.217, 10.6], [9.095, 1.41, 7.77], [5.603, 5.095, 10.098], [3.927, 3.306, 7.784], [3.118, 1.993, 5.154], [1.812, 1.36, 7.555], [7.444, 5.038, 0.97], [9.344, 6.976, 8.605], [3.395, 6.612, 9.274], [10.311, 2.119, 0.297], [6.744, 3.223, 7.914], [2.601, 0.787, 2.046], [10.471, 4.304, 8.563], [8.202, 4.756, 5.661], [9.588, 9.819, 8.656], [9.93, 10.485, 5.826], [3.518, 10.374, 8.93], [0.818, 9.611, 1.741], [9.073, 7.295, 4.902], [5.986, 7.433, 0.645], [3.26, 9.501, 3.227], [6.656, 3.65, 3.463], [8.014, 2.436, 1.93], [8.175, 8.542, 10.666], [5.283, 5.747, 7.35], [5.821, 9.911, 10.434]], "O": [[3.339, 9.679, 0.551], [4.937, 2.287, 2.003], [4.325, 0.959, 10.972], [1.302, 9.845, 7.584], [2.797, 3.057, 0.557], [6.837, 8.624, 5.79], [1.823, 6.993, 1.164], [0.81, 6.698, 7.885], [3.804, 8.86, 5.797], [1.169, 0.243, 9.846], [1.689, 3.717, 6.203], [4.613, 5.396, 1.566], [5.491, 3.913, 5.579], [0.414, 2.108, 4.447], [9.044, 5.014, 3.069], [6.563, 7.12, 3.635], [3.165, 6.906, 4.144], [6.376, 0.628, 3.297], [7.583, 2.107, 10.433], [2.003, 3.976, 3.427], [8.053, 9.298, 3.429], [6.643, 0.382, 7.341], [1.199, 8.592, 4.849], [8.522, 0.109, 0.683], [6.07, 7.65, 8.928], [10.797, 5.228, 4.995], [10.559, 7.378, 2.185], [7.524, 2.127, 5.593]], "Si": [[7.624, 8.048, 4.433], [2.827, 2.469, 6.825], [6.512, 8.338, 10.421], [7.475, 1.822, 7.285], [7.068, 3.67, 5.121], [7.881, 4.139, 2.291], [9.531, 8.358, 9.656], [4.226, 10.453, 10.44], [4.996, 6.264, 8.986], [5.926, 5.707, 0.564], [1.767, 2.962, 4.687], [2.001, 11.045, 8.489], [2.395, 10.19, 1.893], [0.5, 8.017, 1.07], [6.503, 2.111, 2.649], [9.641, 10.925, 7.406], [10.614, 5.909, 8.447], [8.709, 1.744, 0.52], [5.368, 4.035, 7.243], [2.804, 8.518, 4.544], [9.267, 5.619, 4.654], [3.564, 1.759, 1.091]]}}, "structure_relaxed_by_dft": {"cubic_cell_side_angstrom": 11.058, "positions_angstrom": {"Ca": [[5.357, 2.714, 9.768], [5.111, 6.945, 5.286], [8.32, 7.067, 1.579], [0.688, 2.446, 9.646], [4.117, 0.433, 3.878], [4.271, 4.278, 3.391], [1.949, 8.329, 9.301], [5.159, 9.542, 7.481], [10.784, 8.301, 6.649], [1.129, 0.102, 5.641], [2.647, 5.546, 7.355], [10.363, 9.107, 3.619], [4.001, 7.618, 1.828], [7.655, 10.884, 5.045], [7.7, 10.968, 9.532], [8.245, 4.166, 9.678], [10.626, 10.623, 11.042], [1.028, 6.107, 3.451], [7.591, 6.661, 7.124], [6.905, 10.035, 1.584], [2.922, 5.25, 11.008], [10.321, 3.309, 6.44], [0.64, 2.364, 2.096]], "N": [[10.937, 8.158, 10.535], [8.973, 1.347, 7.658], [5.613, 5.081, 10.028], [3.884, 3.347, 7.807], [3.094, 1.963, 5.188], [1.763, 1.413, 7.588], [7.443, 5.024, 0.951], [9.295, 6.875, 8.605], [3.396, 6.629, 9.245], [10.293, 2.127, 0.323], [6.69, 3.197, 7.863], [2.556, 0.796, 2.062], [10.583, 4.268, 8.643], [8.162, 4.717, 5.669], [9.548, 9.742, 8.574], [9.918, 10.416, 5.754], [3.505, 10.34, 8.873], [0.789, 9.567, 1.721], [9.068, 7.254, 4.905], [5.971, 7.411, 0.636], [3.222, 9.452, 3.213], [6.593, 3.673, 3.433], [7.968, 2.43, 1.924], [8.153, 8.538, 10.624], [5.273, 5.753, 7.322], [5.8, 9.9, 10.403]], "O": [[3.315, 9.651, 0.54], [4.848, 2.353, 1.959], [4.277, 0.974, 10.925], [1.283, 9.843, 7.539], [2.643, 3.001, 0.428], [6.808, 8.578, 5.745], [1.823, 6.959, 1.152], [0.826, 6.714, 7.881], [3.767, 8.755, 5.776], [1.218, 0.231, 9.868], [1.708, 3.743, 6.188], [4.597, 5.368, 1.513], [5.42, 3.945, 5.55], [0.403, 2.108, 4.479], [9.031, 4.976, 3.083], [6.592, 7.027, 3.609], [3.205, 6.821, 4.073], [6.297, 0.636, 3.223], [7.565, 2.111, 10.385], [1.999, 3.938, 3.406], [8.027, 9.245, 3.397], [6.529, 0.354, 7.275], [1.186, 8.401, 4.792], [8.494, 0.118, 0.665], [6.068, 7.643, 8.89], [10.776, 5.179, 5.035], [10.511, 7.319, 2.162], [7.388, 2.1, 5.518]], "Si": [[7.623, 7.993, 4.409], [2.809, 2.486, 6.844], [6.491, 8.33, 10.384], [7.375, 1.788, 7.209], [7.002, 3.669, 5.095], [7.854, 4.134, 2.286], [9.487, 8.302, 9.604], [4.205, 10.429, 10.389], [4.993, 6.265, 8.949], [5.926, 5.687, 0.534], [1.775, 2.955, 4.695], [1.988, 11.026, 8.462], [2.361, 10.153, 1.882], [0.489, 7.97, 1.051], [6.429, 2.138, 2.608], [9.588, 10.858, 7.33], [10.631, 5.885, 8.48], [8.684, 1.752, 0.522], [5.329, 4.043, 7.224], [2.797, 8.423, 4.5], [9.246, 5.567, 4.676], [3.482, 1.769, 1.07]]}}, "run_times": ["melt and quench on the learned potential PET-MAD-S 1.6 (with VASP's single points, to correct its pressure), 6 runs (97 to 100 atoms): 4,120 to 7,475 s each on 4 vCPUs (AMD EPYC, Intel Xeon).", "r²SCAN+rVV10 relaxation in VASP, 6 runs (97 to 100 atoms): 238 to 3,129 s each on 16 vCPUs (AMD EPYC, Intel Xeon).", "r²SCAN response to a field in VASP, 4 runs (97 to 100 atoms): 691 to 1,598 s each on 16 vCPUs (AMD EPYC, Intel Xeon).", "r²SCAN+rVV10 force constants in VASP, 4 runs (97 to 100 atoms): 441 to 959 s each on 16 vCPUs (AMD EPYC).", "r²SCAN+rVV10 elastic constants in VASP, 6 runs (97 to 100 atoms): 579 to 1,078 s each on 16 vCPUs (AMD EPYC, Intel Xeon).", "HSE06 levels in VASP, 4 runs (97 to 100 atoms): 118 to 286 s each on 16 vCPUs (AMD EPYC).", "r²SCAN optical spectrum in VASP, 4 runs (97 to 100 atoms): 553 to 842 s each on 16 vCPUs (AMD EPYC, Intel Xeon)."]}